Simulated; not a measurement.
{"formula": "Cs2AgBiBr6", "space_group": "Fm-3m", "property": "relaxed structure and ground state", "method": {"name": "LAK", "program": "VASP 6.6.1", "in_general": "The crystal is relaxed with density functional theory in VASP, a plane-wave PAW code, using LAK, a meta-GGA functional, with spin. DFT starts from a learned potential's guess (PET-MAD or PET-OMat) where that lies near the starting structure, and from the starting structure too where the guess goes far. A few collinear magnetic orders are tried wherever a moment survives, and the relaxation keeps the starting symmetry unless such an order lowers it. All this is at 0 K, for perfectly ordered crystals, without zero-point energy, spin–orbit coupling, a Hubbard U or long-range dispersion forces. VASP gives the energies, forces and stresses, and our own optimiser moves the atoms and the cell, with the stress corrected for the finite cutoff.", "caveats": ["Spin–orbit coupling, which is left out, may narrow this gap. In our tests on 266 insulators with bismuth, pooled over methods from PBE and r²SCAN to hybrids and G₀W₀, it took 0.45 eV off the gap in the median, and up to 1.7."]}, "structure": {"cell": {"a": 11.472}, "sites": [["Cs", "8c", 0.25, 0.25, 0.25], ["Ag", "4a", 0, 0, 0], ["Bi", "4b", 0.5, 0.5, 0.5], ["Br", "24e", 0.2489, 0, 0]], "relaxed_in": "LAK", "starting_structure": "a calculated one from the Materials Project", "before_relaxation": {"space_group": "Fm-3m", "cell": {"a": 11.488}, "sites": [["Cs", "8c", 0.25, 0.25, 0.25], ["Ag", "4a", 0, 0, 0], ["Bi", "4b", 0.5, 0.5, 0.5], ["Br", "24e", 0.2492, 0, 0]]}}, "values": {"volume_Å3_per_atom": 37.75, "density_g_per_cm3": 4.67, "formation_energy_eV_per_atom": -1.313, "band_gap_eV": 2.02, "least_direct_gap_eV": 2.96, "magnetic_order": "none"}, "notes_on_the_results": {"notes": ["Relaxed Cs₂AgBiBr₆: space group Fm-3m, 10 atoms in the primitive cell, 37.75 Å³ per atom, 4.67 g/cm³", "Neighbours: Cs has 12 Br at 4.06 Å [CsBr₁₂ cuboctahedron]. Ag has 6 Br at 2.86 Å [AgBr₆ octahedron]. Bi has 6 Br at 2.88 Å [BiBr₆ octahedron]. Br has 1 Ag at 2.86 Å, 1 Bi at 2.88 Å (Ag–Br–Bi 180°) and 4 Cs at 4.06 Å.", "Formation energy: −1.313 eV per atom, from bcc Cs (space group Im-3m), fcc Ag (space group Fm-3m), rhombohedral Bi (space group R-3m) and solid Br₂ (space group Cmce).", "Magnetism: no moments survive from a start with parallel spins.", "Band gap (LAK): 2.02 eV, indirect, from X to L. The least direct gap is 2.96 eV, at a point near k = (0.74, 0.46, 0.3). Spin–orbit coupling, which is left out, may narrow this gap. In our tests on 266 insulators with bismuth, pooled over methods from PBE and r²SCAN to hybrids and G₀W₀, it took 0.45 eV off the gap in the median, and up to 1.7. Here k is in the reciprocal axes of the conventional cell."]}, "run_times": {"this_calculation": ["VASP, LAK single point (10 atoms, 16 k-points, spin-polarised, light settings): 98 s on 4 vCPUs (AMD EPYC).", "The learned potential PET-OMat, finite-difference Hessian to precondition DFT's relaxation, 2 runs (10 atoms): 9 to 12 s each on 4 vCPUs (AMD EPYC).", "VASP, LAK relaxation, 2 runs (10 atoms): 4.0 min (16 k-points, 4 steps) and 4.8 min (4×4×4 k-mesh, 3 steps) on 4 vCPUs (AMD EPYC).", "VASP, LAK single point with band energies (10 atoms, 3×3×3 k-mesh, bands at 90 k-points): 19 min on 4 vCPUs (AMD EPYC).", "Together these used 2.0 vCPU-hours."]}}